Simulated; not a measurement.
{"material": "amorphous Ge₃₁Sb₂₉S₄₀", "family": "selector and phase-change alloys", "design": {"base": "Ge", "second": "S", "second_percent": 40, "third": "Sb", "third_percent": 29, "fourth": null, "fourth_percent": 0}, "nominal_atomic_percent": {"Ge": 31.0, "S": 40.0, "Sb": 29.0}, "method": "One cell of this glass, which learned potentials quenched from the melt and DFT then relaxed. One cell's values scatter about the glass's. The melts were cooled under a load, which was chosen to bring six trial glasses near their measured densities. So fast a quench leaves more disorder than a real glass has, and the composition may really crystallise or unmix. VASP then calculated the cells in r²SCAN+rVV10 at one k-point, without spin. A cell counts as relaxed if no force is over 0.15 eV/Å. A learned potential proposes how the ions follow a strain or a field, and directions in which it slides are pinned. That can leave one cell's modulus a fifth too high. The moduli are Voigt's averages, an upper bound. Neighbours are counted within 0.4 Å of the sum of their covalent radii but not across four-membered rings, and their means are over the atoms. The mean bond length averages each kind of bond's median. The formation energy is from the elements' crystals and molecules, whose runs had their own cutoff and k-meshes, with no correction. The electrons' responses are plain r²SCAN's. The spectrum is of independent electrons on a finer mesh, with the empty bands raised by HSE06's shift. Tauc's line is fitted where α is 100,000 to 400,000 per cm. The index is at 1550 nm, from that spectrum alone. The index leaves out the defects' absorption, below the Tauc gap or under 0.25 eV in r²SCAN. A nearly gapless cell's index can be a fifth from the others'.", "check_against_measurements": {"summary": "Against measurements on chalcogenide films and glasses, this method's mean error, and its root-mean-square error in a change, were: density 3% low and 4% (32 cases, and 1 with no value); Young's modulus 14% low and 20% (32 cases); index 7% high and 11% (18 cases); dielectric constant κ 4% high and 24% (8 cases, and 2 with no value); Tauc gap 22% low and 29% (27 cases). Over amorphous materials of all sorts, they were 1% high and 2% for 50 bond lengths, and 1% high and 13% for 53 coordination numbers. Between like materials the Tauc gap did no better than predicting no change. There were too few cases to judge dielectric constant κ. No formation energy or thermal conductivity was compared.", "properties": {"density": {"bar": "met", "least_change_taken_as_resolved": "10%"}, "Young's modulus": {"bar": "missed, with an error in a change of 20%, against a bar of 13% and 44% for predicting no change", "least_change_taken_as_resolved": "22%"}, "refractive index": {"bar": "missed, with an error in a change of 11%, against a bar of 3.5% and 22% for predicting no change", "least_change_taken_as_resolved": "13%"}, "mean bond length": {"bar": "missed, with an error in a change of 2.7% among films, against a bar of 2% and 22% for predicting no change", "least_change_taken_as_resolved": "4%"}, "mean coordination number": {"bar": "missed, with an error in a change of 13% (15% among films), against a bar of 10% and 69% for predicting no change", "least_change_taken_as_resolved": "17%"}}, "failed": {"Tauc gap, between like materials": "an error in a change of 29%, against a bar of 9% and 24% for predicting no change"}}, "atoms_in_the_cell": {"Ge": 32, "S": 41, "Sb": 30}, "density_g_per_cm3": 4.345, "youngs_modulus_gpa": 30.017, "mean_coordination": 2.874, "mean_bond_length_angstrom": 2.489, "formation_energy_ev_per_atom": -0.108, "bulk_modulus_gpa": 21.831, "shear_modulus_gpa": 11.81, "failures": [], "structure_from_the_learned_potential": {"cubic_cell_side_angstrom": 14.109, "positions_angstrom": {"Ge": [[11.212, 13.909, 6.07], [3.994, 8.437, 12.513], [13.421, 5.939, 3.787], [10.19, 8.736, 3.011], [2.835, 9.314, 0.417], [9.379, 5.791, 13.835], [13.674, 2.394, 7.979], [2.594, 13.116, 13.966], [3.893, 10.611, 9.889], [8.898, 11.359, 6.508], [1.568, 5.488, 14.051], [13.25, 8.686, 10.059], [12.837, 1.64, 10.296], [1.35, 13.229, 11.642], [7.881, 3.12, 11.334], [6.974, 8.118, 6.066], [10.208, 12.578, 10.161], [3.583, 13.141, 7.639], [9.022, 2.007, 0.893], [14.086, 8.948, 2.444], [8.108, 1.882, 5.402], [1.989, 7.775, 3.475], [4.905, 6.826, 5.505], [9.878, 8.673, 8.765], [0.933, 13.614, 1.649], [10.099, 10.174, 10.806], [2.428, 7.265, 10.951], [2.237, 2.205, 0.666], [0.416, 10.337, 8.494], [13.509, 6.38, 7.238], [2.916, 7.608, 8.513], [11.67, 2.921, 4.757]], "S": [[7.946, 3.662, 13.55], [12.774, 3.92, 3.121], [4.639, 12.652, 9.538], [5.191, 0.067, 6.506], [0.625, 9.74, 0.413], [11.76, 7.263, 8.895], [1.01, 4.019, 8.682], [12.031, 9.544, 11.753], [1.792, 10.213, 10.426], [2.511, 2.792, 5.699], [0.957, 1.511, 11.329], [7.37, 0.96, 11.164], [12.922, 12.944, 7.097], [3.879, 0.888, 14.046], [12.341, 7.097, 5.321], [2.972, 7.24, 1.445], [11.318, 4.49, 13.713], [6.934, 1.692, 1.729], [13.337, 12.861, 12.563], [3.968, 5.938, 7.447], [13.247, 6.916, 1.808], [10.014, 12.444, 4.862], [10.453, 9.759, 6.872], [2.786, 5.085, 11.782], [4.55, 9.146, 8.356], [0.914, 12.211, 3.392], [0.237, 7.096, 11.339], [6.19, 4.32, 10.571], [12.058, 3.647, 6.838], [9.832, 3.23, 10.303], [9.544, 3.133, 4.095], [2.113, 0.602, 8.409], [1.535, 1.436, 2.652], [1.136, 8.289, 7.302], [12.327, 0.833, 4.382], [5.011, 10.29, 11.766], [3.1, 4.201, 1.151], [3.677, 8.566, 4.706], [1.46, 5.804, 4.393], [2.406, 11.622, 6.723], [9.433, 6.472, 11.602]], "Sb": [[12.82, 13.052, 9.678], [6.511, 3.684, 6.551], [5.203, 4.572, 4.136], [11.326, 4.939, 11.32], [12.206, 10.402, 3.763], [8.923, 5.187, 7.03], [3.341, 11.833, 3.852], [3.151, 3.057, 8.0], [10.602, 8.542, 0.327], [7.588, 12.267, 13.43], [0.856, 0.846, 6.189], [12.766, 0.199, 0.363], [4.325, 11.444, 1.085], [11.573, 11.201, 1.065], [8.4, 9.569, 12.771], [7.937, 10.094, 2.761], [0.019, 2.592, 13.334], [5.918, 7.996, 1.803], [7.389, 5.647, 2.562], [7.599, 7.268, 8.537], [7.055, 0.089, 3.57], [4.224, 0.526, 4.236], [9.573, 1.225, 7.574], [4.994, 4.34, 12.834], [9.098, 12.541, 1.688], [6.626, 10.638, 5.267], [8.852, 6.909, 4.66], [8.168, 13.006, 8.48], [9.405, 0.03, 12.261], [6.167, 7.013, 13.165]]}}, "structure_relaxed_by_dft": {"cubic_cell_side_angstrom": 14.072, "positions_angstrom": {"Ge": [[11.192, 13.79, 6.059], [4.035, 8.425, 12.452], [13.299, 5.917, 3.682], [10.029, 8.78, 3.027], [2.822, 9.313, 0.353], [9.369, 5.799, 13.785], [13.453, 2.355, 7.949], [2.568, 13.087, 13.887], [3.867, 10.624, 9.853], [8.824, 11.212, 6.433], [1.621, 5.391, 13.845], [13.264, 8.645, 10.033], [12.724, 1.456, 10.275], [1.277, 13.151, 11.617], [8.007, 3.273, 11.229], [6.997, 7.952, 6.03], [10.216, 12.457, 10.016], [3.526, 13.154, 7.685], [9.294, 1.759, 1.587], [14.042, 8.922, 2.425], [7.928, 1.664, 5.477], [1.967, 7.684, 3.367], [4.879, 6.725, 5.478], [9.819, 8.571, 8.799], [0.92, 13.625, 1.626], [10.064, 10.108, 10.813], [2.508, 7.191, 10.902], [2.313, 2.245, 0.639], [0.419, 10.352, 8.442], [13.498, 6.351, 7.186], [2.926, 7.618, 8.472], [11.566, 2.838, 4.697]], "S": [[7.981, 3.739, 13.415], [12.417, 3.973, 2.991], [4.535, 12.714, 9.619], [5.172, 14.049, 6.511], [0.619, 9.797, 0.419], [11.73, 7.217, 8.85], [0.72, 3.994, 8.842], [12.054, 9.576, 11.708], [1.775, 10.162, 10.392], [2.379, 2.977, 5.838], [0.964, 1.47, 11.292], [7.541, 1.097, 10.965], [12.954, 12.815, 6.988], [3.894, 0.887, 13.941], [12.328, 7.118, 5.265], [2.971, 7.246, 1.331], [11.311, 4.517, 13.677], [7.008, 1.63, 1.869], [13.198, 12.859, 12.551], [3.972, 5.905, 7.47], [13.171, 6.92, 1.707], [10.001, 12.316, 4.838], [10.403, 9.668, 6.903], [2.929, 5.044, 11.679], [4.473, 9.24, 8.205], [0.89, 12.226, 3.379], [0.315, 7.093, 11.352], [6.233, 4.397, 10.464], [11.884, 3.649, 6.737], [9.952, 3.399, 10.164], [9.381, 2.823, 4.045], [2.028, 0.66, 8.401], [1.559, 1.501, 2.622], [1.119, 8.223, 7.245], [12.304, 0.776, 4.347], [5.107, 10.23, 11.638], [3.183, 4.223, 1.102], [3.622, 8.46, 4.669], [1.396, 5.693, 4.224], [2.259, 11.671, 6.804], [9.559, 6.577, 11.568]], "Sb": [[12.831, 12.867, 9.536], [6.378, 3.531, 6.616], [5.168, 4.417, 4.154], [11.459, 5.061, 11.305], [12.142, 10.3, 3.85], [8.757, 5.083, 7.157], [3.289, 11.765, 3.808], [2.928, 3.156, 8.182], [10.61, 8.758, 0.358], [7.833, 12.6, 13.398], [0.879, 0.935, 6.154], [12.715, 0.284, 0.377], [4.303, 11.452, 1.069], [11.584, 11.375, 1.246], [8.371, 9.809, 12.918], [7.802, 10.093, 2.629], [0.085, 2.627, 13.275], [5.974, 7.821, 1.947], [7.396, 5.411, 2.614], [7.488, 7.21, 8.599], [6.856, 14.0, 3.634], [4.079, 0.521, 4.293], [9.513, 1.094, 7.581], [5.255, 4.379, 12.8], [9.209, 12.906, 1.773], [6.559, 10.468, 5.205], [8.912, 6.715, 4.652], [8.117, 12.832, 8.425], [9.658, 0.187, 11.934], [6.264, 7.137, 13.185]]}}, "run_times": ["melt and quench on a learned NEP in LAMMPS, and an anneal on PET-MAD-S 1.6, 6 runs (97 to 103 atoms): 1,158 to 1,276 s each on 4 vCPUs (AMD EPYC).", "r²SCAN+rVV10 relaxation in VASP, 6 runs (97 to 103 atoms): 371 to 1,422 s each on 16 vCPUs (AMD EPYC, Intel Xeon).", "r²SCAN response to a field in VASP, with no result, 2 runs: 51 to 7,421 s each on 16 vCPUs (AMD EPYC, Intel Xeon).", "r²SCAN+rVV10 elastic constants in VASP, 6 runs (97 to 103 atoms): 697 to 1,334 s each on 16 vCPUs (AMD EPYC, Intel Xeon).", "HSE06 levels in VASP, 4 runs (97 to 103 atoms): 149 to 193 s each on 16 vCPUs (AMD EPYC).", "r²SCAN optical spectrum in VASP, 4 runs (97 to 103 atoms): 405 to 776 s each on 16 vCPUs (AMD EPYC).", "r²SCAN response to a field in VASP, 2 runs (97 to 103 atoms): 1,667 to 4,936 s each on 16 vCPUs (AMD EPYC).", "r²SCAN+rVV10 force constants in VASP, 2 runs (97 to 103 atoms): 388 to 573 s each on 16 vCPUs (AMD EPYC, Intel Xeon)."]}